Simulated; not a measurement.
{"formula": "KYbSe2", "space_group": "R-3m", "property": "magnetic ground state among collinear orders", "method": {"name": "r²SCAN+rVV10", "program": "dft", "known_error": "On compounds of Ce, Yb and the actinides in our tests, it told rightly whether a magnet has a net moment or is an antiferromagnet in 29 of 41, and gave moments to 30 of 43 that have no magnetic order."}, "notes": ["The moments are spins alone, and a site's is that within a sphere whose radius is about 0.4 of its atom's shortest bond.", "The values with spin–orbit coupling rest on a further run, with no atom moved and the spins started along c. All the others leave it out.", "r²SCAN binds trivalent Yb too weakly, by about 0.6 eV for each Yb atom beyond its usual error, and divalent YbCl₂ by 0.4, in our tests against measurement. It also puts Yb's filled 4f levels too high, which narrows the gap of a compound of divalent Yb or closes it.", "r²SCAN+rVV10 can give a metal moments that are too large, or that the real one lacks, and can choose the wrong order."], "caution": "Some of these results are doubtful; see the notes after them.", "structure": {"cell": {"a": 4.158, "c": 22.481}, "sites": [["K", "3a", 0, 0, 0], ["Yb", "3b", 0, 0, 0.5], ["Se", "6c", 0, 0, 0.2346]], "relaxed_in": "r²SCAN+rVV10", "starting_structure": "a measured one from the Crystallography Open Database"}, "values": {"magnetic_order": "antiferromagnetic", "kind_of_order_is_decided_in_this_method": true, "net_moment_μB_per_formula_unit": 0.0, "site_moments_μB": {"Yb": [0.68, -0.68]}, "with_spin_orbit": {"sizes_of_spin_moments_μB": {"Yb": 0.61}}, "without_it_on_the_same_k_points": {"sizes_of_spin_moments_μB": {"Yb": 0.68}}, "list_of_orders": [{"order": "the ground state's order (spins opposed in 2/3 of the Yb–Yb pairs at 4.16 Å, 2/3 at 7.20 Å and 1/3 at 7.87 Å)", "energy_meV_per_magnetic_atom": -6.7}, {"order": "spins opposed in 2/3 of the Yb–Yb pairs at 4.16 Å, 2/3 at 7.20 Å and 2/3 at 7.87 Å", "energy_meV_per_magnetic_atom": -6.7}, {"order": "spins opposed in 2/3 of the Yb–Yb pairs at 4.16 Å, 1/3 at 7.20 Å and 1/3 at 7.87 Å", "energy_meV_per_magnetic_atom": -4.5}, {"order": "spins opposed in none of the Yb–Yb pairs at 4.16 Å, none at 7.20 Å and all at 7.87 Å", "energy_meV_per_magnetic_atom": -0.9}, {"order": "parallel spins", "energy_meV_per_magnetic_atom": 0}]}, "measured": ["The measured magnetic order is antiferromagnetic, in a 120° pattern, by neutron diffraction, on coaligned single crystals, at low temperature (Scheie et al., arXiv:2109.11527, 2021).", "A real order can be non-collinear, or repeat over a longer distance than any of the few arrangements that are calculated."], "ground_state": {"method": "r²SCAN+rVV10", "program": "dft", "energy_above_hull_meV_per_atom": 0}, "notes_on_the_results": {"notes": ["By their coarse meshes of k-points, the list's energies can be several meV off.", "Spins are opposed in 2/3 of the Yb–Yb pairs at 4.16 Å. The spins form alternating (101) layers, 3.6 Å apart.", "This is the lowest state found from ten collinear starts. The list's distances and energies, per Yb, are from rougher runs with fewer k-points, on the structure relaxed from parallel spins. With the full k-points, and relaxed only where that promised a gain, this state lies 4.9 meV per Yb below parallel spins. Relaxing this order promised next to no gain, so its structure is the one to which the parallel start relaxed. The list leaves out the state without moments, which lies at +181.", "With an open 4f shell on Yb, the crystal may really have a gap: in our tests r²SCAN left none in NaYbS₂, to which HSE06 gave 2.2 eV."]}}